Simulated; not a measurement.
{"formula": "Rb2TiSi6O15", "space_group": "Cc", "property": "infrared spectrum", "method": {"name": "r²SCAN, from the harmonic vibrations at Γ and the Born charges", "program": "dft", "known_error": "In our tests of r²SCAN on 200 measured infrared and Raman lines of 41 crystals, half of the frequencies were within 1.6% and nine in ten within 7%, soft ones worst, but no intensity was compared with a measurement."}, "notes": ["By symmetry, the optical modes are 70A′ + 71A″, seen in both Raman and infrared spectra.", "Only a few kinds of bond are examined in naming a mode's motion, so it may also stretch others.", "The lines are at their harmonic, transverse frequencies. Stability away from Γ wasn't calculated. Intensities are areas, averaged over directions and for a mole of the formula as it's written. A relative one has the largest as 100. Brackets give the direction of the field that is absorbed. Only the main shares of the kinetic energy are given.", "The remaining notes are on the crystal's structure and ground state.", "In a wide-gap oxide of Ti, V, Nb, Ta, Mo or W, the gap in r²SCAN is typically 0 to 15% below the measured edge of absorption, by our tests."], "caution": "Some of these results are doubtful; see the notes after them.", "values": {"infrared_active_lines": 141, "strongest_line_cm-1": 970, "its_intensity_km_per_mol": 2668, "total_intensity_km_per_mol": 21616, "highest_polar_longitudinal_frequency_cm-1": 1238, "lines": [{"frequency_cm-1": 26, "symmetry": "A″ (∥ b)", "relative_intensity": 0, "raman_active": true, "kinetic_energy": "Rb 43%, O 38%, Si 19%"}, {"frequency_cm-1": 46, "symmetry": "A′ (⊥ b)", "relative_intensity": 0, "raman_active": true, "kinetic_energy": "Rb 83%"}, {"frequency_cm-1": 48, "symmetry": "A″ (∥ b)", "relative_intensity": 0, "raman_active": true, "kinetic_energy": "Rb 59%, O 30%"}, {"frequency_cm-1": 50, "symmetry": "A′ (⊥ b)", "relative_intensity": 0, "raman_active": true, "kinetic_energy": "Rb 50%, O 33%, Si 17%"}, {"frequency_cm-1": 53, "symmetry": "A′ (⊥ b)", "relative_intensity": 0, "raman_active": true, "kinetic_energy": "Rb 68%, O 19%"}, {"frequency_cm-1": 56, "symmetry": "A″ (∥ b)", "relative_intensity": 0, "raman_active": true, "kinetic_energy": "Rb 70%, O 22%"}, {"frequency_cm-1": 59, "symmetry": "A″ (∥ b)", "relative_intensity": 0, "raman_active": true, "kinetic_energy": "Rb 67%, O 25%"}, {"frequency_cm-1": 63, "symmetry": "A″ (∥ b)", "relative_intensity": 0, "raman_active": true, "kinetic_energy": "Rb 84%"}, {"frequency_cm-1": 64, "symmetry": "A′ (⊥ b)", "relative_intensity": 0, "raman_active": true, "kinetic_energy": "Rb 92%"}, {"frequency_cm-1": 72, "symmetry": "A′ (⊥ b)", "relative_intensity": 0, "raman_active": true, "kinetic_energy": "Rb 72%, O 18%"}, {"frequency_cm-1": 73, "symmetry": "A″ (∥ b)", "relative_intensity": 0, "raman_active": true, "kinetic_energy": "Rb 58%, O 32%"}, {"frequency_cm-1": 78, "symmetry": "A″ (∥ b)", "relative_intensity": 0, "raman_active": true, "kinetic_energy": "Rb 69%, O 22%"}, {"frequency_cm-1": 78, "symmetry": "A′ (⊥ b)", "relative_intensity": 1, "raman_active": true, "kinetic_energy": "O 47%, Rb 39%"}, {"frequency_cm-1": 83, "symmetry": "A′ (⊥ b)", "relative_intensity": 0, "raman_active": true, "kinetic_energy": "Rb 44%, O 44%"}, {"frequency_cm-1": 87, "symmetry": "A″ (∥ b)", "relative_intensity": 1, "raman_active": true, "kinetic_energy": "Rb 73%, O 19%"}, {"frequency_cm-1": 91, "symmetry": "A′ (⊥ b)", "relative_intensity": 1, "raman_active": true, "kinetic_energy": "Rb 53%, O 34%"}, {"frequency_cm-1": 95, "symmetry": "A″ (∥ b)", "relative_intensity": 0, "raman_active": true, "kinetic_energy": "O 61%, Rb 30%"}, {"frequency_cm-1": 97, "symmetry": "A′ (⊥ b)", "relative_intensity": 0, "raman_active": true, "kinetic_energy": "O 54%, Rb 28%, Si 15%"}, {"frequency_cm-1": 109, "symmetry": "A′ (⊥ b)", "relative_intensity": 0, "raman_active": true, "kinetic_energy": "O 86%"}, {"frequency_cm-1": 110, "symmetry": "A″ (∥ b)", "relative_intensity": 0, "raman_active": true, "kinetic_energy": "O 63%, Si 18%"}, {"frequency_cm-1": 130, "symmetry": "A″ (∥ b)", "relative_intensity": 0, "raman_active": true, "kinetic_energy": "O 80%, Si 17%"}, {"frequency_cm-1": 133, "symmetry": "A′ (⊥ b)", "relative_intensity": 0, "raman_active": true, "kinetic_energy": "O 73%, Si 23%"}, {"frequency_cm-1": 136, "symmetry": "A″ (∥ b)", "relative_intensity": 0, "raman_active": true, "kinetic_energy": "O 70%, Si 23%"}, {"frequency_cm-1": 139, "symmetry": "A′ (⊥ b)", "relative_intensity": 0, "raman_active": true, "kinetic_energy": "O 68%, Si 21%"}, {"frequency_cm-1": 155, "symmetry": "A′ (⊥ b)", "relative_intensity": 0, "raman_active": true, "kinetic_energy": "O 69%, Si 24%"}, {"frequency_cm-1": 161, "symmetry": "A″ (∥ b)", "relative_intensity": 0, "raman_active": true, "kinetic_energy": "O 70%, Si 22%"}, {"frequency_cm-1": 163, "symmetry": "A″ (∥ b)", "relative_intensity": 0, "raman_active": true, "kinetic_energy": "O 64%, Si 27%"}, {"frequency_cm-1": 172, "symmetry": "A′ (⊥ b)", "relative_intensity": 0, "raman_active": true, "kinetic_energy": "O 75%, Si 24%"}, {"frequency_cm-1": 174, "symmetry": "A″ (∥ b)", "relative_intensity": 0, "raman_active": true, "kinetic_energy": "O 74%, Si 25%"}, {"frequency_cm-1": 181, "symmetry": "A′ (⊥ b)", "relative_intensity": 0, "raman_active": true, "kinetic_energy": "O 73%, Si 24%"}, {"frequency_cm-1": 192, "symmetry": "A″ (∥ b)", "relative_intensity": 0, "raman_active": true, "kinetic_energy": "O 70%, Si 29%"}, {"frequency_cm-1": 206, "symmetry": "A′ (⊥ b)", "relative_intensity": 0, "raman_active": true, "kinetic_energy": "O 71%, Si 17%"}, {"frequency_cm-1": 210, "symmetry": "A″ (∥ b)", "relative_intensity": 0, "raman_active": true, "kinetic_energy": "O 78%, Si 20%"}, {"frequency_cm-1": 224, "symmetry": "A′ (⊥ b)", "relative_intensity": 0, "raman_active": true, "kinetic_energy": "O 73%, Si 17%"}, {"frequency_cm-1": 228, "symmetry": "A″ (∥ b)", "relative_intensity": 0, "raman_active": true, "kinetic_energy": "O 70%, Si 19%"}, {"frequency_cm-1": 230, "symmetry": "A′ (⊥ b)", "relative_intensity": 0, "raman_active": true, "kinetic_energy": "O 84%"}, {"frequency_cm-1": 239, "symmetry": "A″ (∥ b)", "relative_intensity": 2, "raman_active": true, "kinetic_energy": "O 82%"}, {"frequency_cm-1": 241, "symmetry": "A′ (⊥ b)", "relative_intensity": 0, "raman_active": true, "kinetic_energy": "O 82%"}, {"frequency_cm-1": 242, "symmetry": "A″ (∥ b)", "relative_intensity": 2, "raman_active": true, "kinetic_energy": "O 67%, Ti 20%"}, {"frequency_cm-1": 247, "symmetry": "A′ (⊥ b)", "relative_intensity": 0, "raman_active": true, "kinetic_energy": "O 80%, Si 15%"}, {"frequency_cm-1": 253, "symmetry": "A″ (∥ b)", "relative_intensity": 1, "raman_active": true, "kinetic_energy": "O 75%, Si 15%"}, {"frequency_cm-1": 259, "symmetry": "A″ (∥ b)", "relative_intensity": 1, "raman_active": true, "kinetic_energy": "O 61%, Ti 25%"}, {"frequency_cm-1": 274, "symmetry": "A′ (⊥ b)", "relative_intensity": 4, "raman_active": true, "kinetic_energy": "O 76%"}, {"frequency_cm-1": 275, "symmetry": "A″ (∥ b)", "relative_intensity": 0, "raman_active": true, "kinetic_energy": "O 73%, Si 16%"}, {"frequency_cm-1": 276, "symmetry": "A′ (⊥ b)", "relative_intensity": 0, "raman_active": true, "kinetic_energy": "O 73%, Si 26%"}, {"frequency_cm-1": 280, "symmetry": "A″ (∥ b)", "relative_intensity": 2, "raman_active": true, "kinetic_energy": "O 77%"}, {"frequency_cm-1": 285, "symmetry": "A″ (∥ b)", "relative_intensity": 0, "raman_active": true, "kinetic_energy": "O 79%"}, {"frequency_cm-1": 293, "symmetry": "A′ (⊥ b)", "relative_intensity": 2, "raman_active": true, "kinetic_energy": "O 72%, Si 17%"}, {"frequency_cm-1": 302, "symmetry": "A′ (⊥ b)", "relative_intensity": 4, "raman_active": true, "kinetic_energy": "O 72%"}, {"frequency_cm-1": 307, "symmetry": "A″ (∥ b)", "relative_intensity": 1, "raman_active": true, "kinetic_energy": "O 71%, Si 17%"}, {"frequency_cm-1": 313, "symmetry": "A″ (∥ b)", "relative_intensity": 0, "raman_active": true, "kinetic_energy": "O 88%"}, {"frequency_cm-1": 317, "symmetry": "A′ (⊥ b)", "relative_intensity": 23, "raman_active": true, "kinetic_energy": "O 55%, Ti 38%"}, {"frequency_cm-1": 322, "symmetry": "A″ (∥ b)", "relative_intensity": 4, "raman_active": true, "kinetic_energy": "O 76%, Si 21%"}, {"frequency_cm-1": 323, "symmetry": "A′ (⊥ b)", "relative_intensity": 3, "raman_active": true, "kinetic_energy": "O 74%, Si 21%"}, {"frequency_cm-1": 328, "symmetry": "A′ (⊥ b)", "relative_intensity": 4, "raman_active": true, "kinetic_energy": "O 75%, Si 16%"}, {"frequency_cm-1": 337, "symmetry": "A″ (∥ b)", "relative_intensity": 0, "raman_active": true, "kinetic_energy": "O 71%, Si 21%"}, {"frequency_cm-1": 340, "symmetry": "A′ (⊥ b)", "relative_intensity": 9, "raman_active": true, "kinetic_energy": "O 66%, Ti 18%, Si 16%"}, {"frequency_cm-1": 341, "symmetry": "A″ (∥ b)", "relative_intensity": 0, "raman_active": true, "kinetic_energy": "O 82%"}, {"frequency_cm-1": 348, "symmetry": "A′ (⊥ b)", "relative_intensity": 4, "raman_active": true, "kinetic_energy": "O 83%"}, {"frequency_cm-1": 351, "symmetry": "A′ (⊥ b)", "relative_intensity": 2, "raman_active": true, "kinetic_energy": "O 85%"}, {"frequency_cm-1": 355, "symmetry": "A″ (∥ b)", "relative_intensity": 5, "raman_active": true, "kinetic_energy": "O 80%, Si 18%"}, {"frequency_cm-1": 359, "symmetry": "A″ (∥ b)", "relative_intensity": 1, "raman_active": true, "kinetic_energy": "O 80%"}, {"frequency_cm-1": 360, "symmetry": "A′ (⊥ b)", "relative_intensity": 8, "raman_active": true, "kinetic_energy": "O 82%, Si 17%"}, {"frequency_cm-1": 366, "symmetry": "A″ (∥ b)", "relative_intensity": 6, "raman_active": true, "kinetic_energy": "O 77%, Si 20%"}, {"frequency_cm-1": 367, "symmetry": "A′ (⊥ b)", "relative_intensity": 0, "raman_active": true, "kinetic_energy": "O 67%, Si 20%"}, {"frequency_cm-1": 370, "symmetry": "A′ (⊥ b)", "relative_intensity": 7, "raman_active": true, "kinetic_energy": "O 76%, Si 17%"}, {"frequency_cm-1": 380, "symmetry": "A′ (⊥ b)", "relative_intensity": 7, "raman_active": true, "kinetic_energy": "O 80%, Si 16%"}, {"frequency_cm-1": 383, "symmetry": "A″ (∥ b)", "relative_intensity": 0, "raman_active": true, "kinetic_energy": "O 63%, Si 26%"}, {"frequency_cm-1": 397, "symmetry": "A″ (∥ b)", "relative_intensity": 2, "raman_active": true, "kinetic_energy": "O 79%"}, {"frequency_cm-1": 403, "symmetry": "A′ (⊥ b)", "relative_intensity": 3, "raman_active": true, "kinetic_energy": "O 86%"}, {"frequency_cm-1": 405, "symmetry": "A′ (⊥ b)", "relative_intensity": 0, "raman_active": true, "kinetic_energy": "O 68%, Si 32%"}, {"frequency_cm-1": 409, "symmetry": "A″ (∥ b)", "relative_intensity": 4, "raman_active": true, "kinetic_energy": "O 81%, Si 18%"}, {"frequency_cm-1": 414, "symmetry": "A″ (∥ b)", "relative_intensity": 1, "raman_active": true, "kinetic_energy": "O 79%, Si 18%"}, {"frequency_cm-1": 417, "symmetry": "A′ (⊥ b)", "relative_intensity": 6, "raman_active": true, "kinetic_energy": "O 74%, Si 24%"}, {"frequency_cm-1": 424, "symmetry": "A″ (∥ b)", "relative_intensity": 0, "raman_active": true, "kinetic_energy": "O 73%, Si 20%"}, {"frequency_cm-1": 428, "symmetry": "A′ (⊥ b)", "relative_intensity": 10, "raman_active": true, "kinetic_energy": "O 74%, Si 25%"}, {"frequency_cm-1": 438, "symmetry": "A″ (∥ b)", "relative_intensity": 10, "raman_active": true, "kinetic_energy": "O 74%, Si 22%"}, {"frequency_cm-1": 451, "symmetry": "A′ (⊥ b)", "relative_intensity": 2, "raman_active": true, "kinetic_energy": "O 74%, Si 25%"}, {"frequency_cm-1": 451, "symmetry": "A″ (∥ b)", "relative_intensity": 5, "raman_active": true, "kinetic_energy": "O 71%, Si 27%"}, {"frequency_cm-1": 477, "symmetry": "A′ (⊥ b)", "relative_intensity": 14, "raman_active": true, "kinetic_energy": "O 61%, Si 36%"}, {"frequency_cm-1": 478, "symmetry": "A′ (⊥ b)", "relative_intensity": 3, "raman_active": true, "kinetic_energy": "O 68%, Si 31%"}, {"frequency_cm-1": 492, "symmetry": "A″ (∥ b)", "relative_intensity": 4, "raman_active": true, "kinetic_energy": "O 75%, Si 22%"}, {"frequency_cm-1": 493, "symmetry": "A′ (⊥ b)", "relative_intensity": 9, "raman_active": true, "kinetic_energy": "O 87%"}, {"frequency_cm-1": 493, "symmetry": "A″ (∥ b)", "relative_intensity": 0, "raman_active": true, "kinetic_energy": "O 66%, Si 28%"}, {"frequency_cm-1": 504, "symmetry": "A″ (∥ b)", "relative_intensity": 2, "raman_active": true, "kinetic_energy": "O 68%, Si 20%"}, {"frequency_cm-1": 509, "symmetry": "A′ (⊥ b)", "relative_intensity": 4, "raman_active": true, "kinetic_energy": "O 85%"}, {"frequency_cm-1": 517, "symmetry": "A″ (∥ b)", "relative_intensity": 6, "raman_active": true, "kinetic_energy": "O 68%, Si 23%"}, {"frequency_cm-1": 523, "symmetry": "A″ (∥ b)", "relative_intensity": 3, "raman_active": true, "kinetic_energy": "O 75%, Si 20%"}, {"frequency_cm-1": 529, "symmetry": "A′ (⊥ b)", "relative_intensity": 17, "raman_active": true, "kinetic_energy": "O 61%, Si 28%"}, {"frequency_cm-1": 532, "symmetry": "A″ (∥ b)", "relative_intensity": 4, "raman_active": true, "kinetic_energy": "O 72%, Si 17%"}, {"frequency_cm-1": 540, "symmetry": "A′ (⊥ b)", "relative_intensity": 11, "raman_active": true, "kinetic_energy": "O 63%, Si 25%"}, {"frequency_cm-1": 549, "symmetry": "A′ (⊥ b)", "relative_intensity": 0, "raman_active": true, "kinetic_energy": "O 62%, Si 26%"}, {"frequency_cm-1": 562, "symmetry": "A″ (∥ b)", "relative_intensity": 1, "raman_active": true, "kinetic_energy": "O 68%, Si 27%"}, {"frequency_cm-1": 601, "symmetry": "A′ (⊥ b)", "relative_intensity": 0, "raman_active": true, "kinetic_energy": "Si 50%, O 49%"}, {"frequency_cm-1": 606, "symmetry": "A′ (⊥ b)", "relative_intensity": 0, "raman_active": true, "kinetic_energy": "Si 60%, O 39%"}, {"frequency_cm-1": 608, "symmetry": "A″ (∥ b)", "relative_intensity": 0, "raman_active": true, "kinetic_energy": "Si 60%, O 37%"}, {"frequency_cm-1": 615, "symmetry": "A″ (∥ b)", "relative_intensity": 1, "raman_active": true, "kinetic_energy": "Si 44%, O 40%, Ti 15%"}, {"frequency_cm-1": 646, "symmetry": "A″ (∥ b)", "relative_intensity": 0, "raman_active": true, "kinetic_energy": "Si 60%, O 39%"}, {"frequency_cm-1": 649, "symmetry": "A′ (⊥ b)", "relative_intensity": 2, "raman_active": true, "kinetic_energy": "Si 57%, O 39%"}, {"frequency_cm-1": 667, "symmetry": "A′ (⊥ b)", "relative_intensity": 19, "raman_active": true, "kinetic_energy": "O 53%, Si 43%"}, {"frequency_cm-1": 671, "symmetry": "A″ (∥ b)", "relative_intensity": 4, "raman_active": true, "kinetic_energy": "O 52%, Si 48%"}, {"frequency_cm-1": 729, "symmetry": "A′ (⊥ b)", "relative_intensity": 4, "raman_active": true, "kinetic_energy": "Si 64%, O 36%", "motion": "stretches Si–O"}, {"frequency_cm-1": 730, "symmetry": "A″ (∥ b)", "relative_intensity": 3, "raman_active": true, "kinetic_energy": "Si 64%, O 36%", "motion": "stretches Si–O"}, {"frequency_cm-1": 763, "symmetry": "A′ (⊥ b)", "relative_intensity": 2, "raman_active": true, "kinetic_energy": "Si 65%, O 35%", "motion": "stretches Si–O"}, {"frequency_cm-1": 763, "symmetry": "A″ (∥ b)", "relative_intensity": 0, "raman_active": true, "kinetic_energy": "Si 66%, O 34%", "motion": "stretches Si–O"}, {"frequency_cm-1": 783, "symmetry": "A″ (∥ b)", "relative_intensity": 6, "raman_active": true, "kinetic_energy": "Si 70%, O 30%", "motion": "stretches Si–O"}, {"frequency_cm-1": 786, "symmetry": "A′ (⊥ b)", "relative_intensity": 2, "raman_active": true, "kinetic_energy": "Si 71%, O 29%", "motion": "stretches Si–O"}, {"frequency_cm-1": 793, "symmetry": "A″ (∥ b)", "relative_intensity": 1, "raman_active": true, "kinetic_energy": "Si 76%, O 24%", "motion": "stretches Si–O"}, {"frequency_cm-1": 794, "symmetry": "A′ (⊥ b)", "relative_intensity": 10, "raman_active": true, "kinetic_energy": "Si 75%, O 24%", "motion": "stretches Si–O"}, {"frequency_cm-1": 799, "symmetry": "A′ (⊥ b)", "relative_intensity": 2, "raman_active": true, "kinetic_energy": "Si 76%, O 24%", "motion": "stretches Si–O"}, {"frequency_cm-1": 802, "symmetry": "A″ (∥ b)", "relative_intensity": 0, "raman_active": true, "kinetic_energy": "Si 74%, O 26%", "motion": "stretches Si–O"}, {"frequency_cm-1": 954, "symmetry": "A″ (∥ b)", "relative_intensity": 5, "raman_active": true, "kinetic_energy": "O 74%, Si 26%", "motion": "stretches Si–O"}, {"frequency_cm-1": 955, "symmetry": "A′ (⊥ b)", "relative_intensity": 72, "raman_active": true, "kinetic_energy": "O 74%, Si 26%", "motion": "stretches Si–O"}, {"frequency_cm-1": 958, "symmetry": "A″ (∥ b)", "relative_intensity": 2, "raman_active": true, "kinetic_energy": "O 72%, Si 28%", "motion": "stretches Si–O"}, {"frequency_cm-1": 958, "symmetry": "A′ (⊥ b)", "relative_intensity": 5, "raman_active": true, "kinetic_energy": "O 73%, Si 27%", "motion": "stretches Si–O"}, {"frequency_cm-1": 970, "symmetry": "A″ (∥ b)", "relative_intensity": 100, "raman_active": true, "kinetic_energy": "O 65%, Si 35%", "motion": "stretches Si–O"}, {"frequency_cm-1": 973, "symmetry": "A′ (⊥ b)", "relative_intensity": 54, "raman_active": true, "kinetic_energy": "O 63%, Si 37%", "motion": "stretches Si–O"}, {"frequency_cm-1": 973, "symmetry": "A″ (∥ b)", "relative_intensity": 2, "raman_active": true, "kinetic_energy": "O 65%, Si 35%", "motion": "stretches Si–O"}, {"frequency_cm-1": 975, "symmetry": "A′ (⊥ b)", "relative_intensity": 10, "raman_active": true, "kinetic_energy": "O 63%, Si 36%", "motion": "stretches Si–O"}, {"frequency_cm-1": 983, "symmetry": "A′ (⊥ b)", "relative_intensity": 0, "raman_active": true, "kinetic_energy": "O 64%, Si 36%", "motion": "stretches Si–O"}, {"frequency_cm-1": 987, "symmetry": "A′ (⊥ b)", "relative_intensity": 19, "raman_active": true, "kinetic_energy": "O 62%, Si 38%", "motion": "stretches Si–O"}, {"frequency_cm-1": 988, "symmetry": "A″ (∥ b)", "relative_intensity": 0, "raman_active": true, "kinetic_energy": "O 62%, Si 37%", "motion": "stretches Si–O"}, {"frequency_cm-1": 994, "symmetry": "A″ (∥ b)", "relative_intensity": 0, "raman_active": true, "kinetic_energy": "O 64%, Si 36%", "motion": "stretches Si–O"}, {"frequency_cm-1": 995, "symmetry": "A′ (⊥ b)", "relative_intensity": 84, "raman_active": true, "kinetic_energy": "O 62%, Si 38%", "motion": "stretches Si–O"}, {"frequency_cm-1": 1019, "symmetry": "A″ (∥ b)", "relative_intensity": 8, "raman_active": true, "kinetic_energy": "O 79%, Si 21%", "motion": "stretches Si–O"}, {"frequency_cm-1": 1020, "symmetry": "A′ (⊥ b)", "relative_intensity": 18, "raman_active": true, "kinetic_energy": "O 78%, Si 22%", "motion": "stretches Si–O"}, {"frequency_cm-1": 1037, "symmetry": "A′ (⊥ b)", "relative_intensity": 4, "raman_active": true, "kinetic_energy": "O 78%, Si 22%", "motion": "stretches Si–O"}, {"frequency_cm-1": 1038, "symmetry": "A″ (∥ b)", "relative_intensity": 25, "raman_active": true, "kinetic_energy": "O 78%, Si 22%", "motion": "stretches Si–O"}, {"frequency_cm-1": 1076, "symmetry": "A″ (∥ b)", "relative_intensity": 12, "raman_active": true, "kinetic_energy": "O 76%, Si 24%", "motion": "stretches Si–O"}, {"frequency_cm-1": 1077, "symmetry": "A′ (⊥ b)", "relative_intensity": 7, "raman_active": true, "kinetic_energy": "O 80%, Si 20%", "motion": "stretches Si–O"}, {"frequency_cm-1": 1082, "symmetry": "A″ (∥ b)", "relative_intensity": 7, "raman_active": true, "kinetic_energy": "O 66%, Si 33%", "motion": "stretches Si–O"}, {"frequency_cm-1": 1105, "symmetry": "A′ (⊥ b)", "relative_intensity": 0, "raman_active": true, "kinetic_energy": "O 81%, Si 19%", "motion": "stretches Si–O"}, {"frequency_cm-1": 1106, "symmetry": "A″ (∥ b)", "relative_intensity": 1, "raman_active": true, "kinetic_energy": "O 80%, Si 20%", "motion": "stretches Si–O"}, {"frequency_cm-1": 1114, "symmetry": "A″ (∥ b)", "relative_intensity": 0, "raman_active": true, "kinetic_energy": "O 74%, Si 26%", "motion": "stretches Si–O"}, {"frequency_cm-1": 1117, "symmetry": "A′ (⊥ b)", "relative_intensity": 7, "raman_active": true, "kinetic_energy": "O 84%, Si 16%", "motion": "stretches Si–O"}, {"frequency_cm-1": 1122, "symmetry": "A″ (∥ b)", "relative_intensity": 3, "raman_active": true, "kinetic_energy": "O 83%, Si 17%", "motion": "stretches Si–O"}, {"frequency_cm-1": 1128, "symmetry": "A′ (⊥ b)", "relative_intensity": 3, "raman_active": true, "kinetic_energy": "O 67%, Si 33%", "motion": "stretches Si–O"}, {"frequency_cm-1": 1142, "symmetry": "A′ (⊥ b)", "relative_intensity": 7, "raman_active": true, "kinetic_energy": "O 85%", "motion": "stretches Si–O"}, {"frequency_cm-1": 1145, "symmetry": "A″ (∥ b)", "relative_intensity": 0, "raman_active": true, "kinetic_energy": "O 85%, Si 15%", "motion": "stretches Si–O"}, {"frequency_cm-1": 1168, "symmetry": "A′ (⊥ b)", "relative_intensity": 53, "raman_active": true, "kinetic_energy": "O 81%, Si 19%", "motion": "stretches Si–O"}, {"frequency_cm-1": 1237, "symmetry": "A″ (∥ b)", "relative_intensity": 1, "raman_active": true, "kinetic_energy": "O 72%, Si 28%", "motion": "stretches Si–O"}]}, "structure": {"cell": {"a": 12.765, "b": 7.346, "c": 15.123, "beta": 105.09}, "sites": [["Rb", "4a", 0, 0.1237, 0], ["Rb", "4a", 0.0167, 0.3682, 0.3319], ["Ti", "4a", 0.283, 0.2601, 0.9274], ["Si", "4a", 0.0578, 0.1787, 0.7673], ["Si", "4a", 0.2222, 0.4315, 0.5615], ["Si", "4a", 0.2359, 0.0743, 0.2778], ["Si", "4a", 0.2871, 0.0278, 0.5906], ["Si", "4a", 0.3242, 0.4488, 0.2665], ["Si", "4a", 0.4962, 0.1022, 0.0775], ["O", "4a", 0.0443, 0.3012, 0.6762], ["O", "4a", 0.0971, 0.4997, 0.5501], ["O", "4a", 0.1057, 0.0214, 0.2498], ["O", "4a", 0.1343, 0.2765, 0.8545], ["O", "4a", 0.2164, 0.2096, 0.556], ["O", "4a", 0.2374, 0.1405, 0.027], ["O", "4a", 0.2364, 0.2968, 0.2808], ["O", "4a", 0.2694, 0.4937, 0.9811], ["O", "4a", 0.2897, 0.0074, 0.1972], ["O", "4a", 0.2975, 0.4886, 0.6608], ["O", "4a", 0.2981, 0.02, 0.8716], ["O", "4a", 0.3355, 0.3819, 0.8336], ["O", "4a", 0.4148, 0.0625, 0.5914], ["O", "4a", 0.4369, 0.2398, 0.9991], ["O", "4a", 0.441, 0.3445, 0.2892]], "relaxed_in": "r²SCAN", "starting_structure": "a measured one from the Crystallography Open Database"}, "ground_state": {"method": "r²SCAN", "program": "dft", "energy_above_hull_meV_per_atom": 0, "magnetic_order": "none"}, "notes_on_the_results": {"notes": ["The second strongest line, at 995 cm⁻¹, is 84% as strong as the strongest, so a small error could make them change places.", "The Born charges, as means over directions and each element's atoms, are 1.26 for Rb, 5.03 for Ti, 3.44 for Si and −1.88 for O. A line's dipole needn't follow from the mean Born charges, since their principal values run from 2.63 to 4.22 for Si and from −3.81 to −1.02 for O."]}, "run_times": {"this_property": ["r²SCAN DFPT Γ-point phonons, permittivity and Born charges with their ground state (48 atoms, 15 k-points, further k-points of its own for the field's response): 6.0 min on 16 vCPUs (Intel Xeon)."]}}